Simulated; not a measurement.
{"formula": "C4H10HgS2", "space_group": "C2/c", "property": "refractive index and optical absorption", "method": {"name": "r²SCAN+rVV10 by independent particles, moved to HSE06's gap, without excitons, local fields, phonons or spin–orbit coupling", "program": "dft", "known_error": "In our tests on three crystals of molecules or rare-gas atoms the refractive index was 6 to 9% too high, partly because their relaxed cells are denser than the measured ones."}, "notes": ["Local fields, which are strong in a molecule or a molecular ion, would lower the index most along its bonds, and can halve the birefringence. If p, d or f levels of Hg form a band edge, spin–orbit coupling mixes them, which can brighten a weak or forbidden transition, though not one that parity forbids, and can shrink the spread between polarisations.", "The onsets rest on HSE06's gap, which is too narrow in such crystals, and leave out excitons, which lower a real edge and so take back much of that error, or reverse it. In our two tests, that gap lay 0.3 and 0.4 eV above the measured edge of absorption.", "The remaining notes are on the crystal's structure and ground state.", "In a crystal of molecules, the gap in r²SCAN+rVV10 was typically 35 to 45% narrower than by G₀W₀ in our tests."], "values": {"refractive_index_at_long_wavelengths": 1.92, "electronic_permittivity": 3.7, "refractive_index_at_589_nm": 1.98, "refractive_index_at_589_nm_by_polarisation": {"along b": 1.86, "at 40° from a": 1.94, "at 35° from c": 2.13}, "birefringence_at_long_wavelengths": 0.236, "birefringence_at_589_nm": 0.266, "abbe_number": 23, "onset_of_direct_absorption_at_1_per_μm_eV": 4.05, "onset_above_band_gap_eV": 0.1, "onset_of_direct_absorption_at_10_per_μm_eV": 5.01, "direct_absorption_at_589_nm_per_μm": 0, "efficiency_of_an_ideal_solar_cell_0.5_μm_thick_by_direct_absorption_percent": 0.0}, "structure": {"cell": {"a": 7.278, "b": 4.241, "c": 23.1, "beta": 94.86}, "sites": [["Hg", "4e", 0, 0.1673, 0.25], ["C", "8f", 0.1087, 0.0467, 0.6187], ["C", "8f", 0.2001, 0.0337, 0.0639], ["H", "8f", 0.0349, 0.0295, 0.3848], ["H", "8f", 0.1113, 0.3003, 0.6271], ["H", "8f", 0.1325, 0.0941, 0.5269], ["H", "8f", 0.154, 0.469, 0.4324], ["H", "8f", 0.191, 0.2859, 0.0543], ["S", "8f", 0.227, 0.1475, 0.1822]], "relaxed_in": "r²SCAN+rVV10", "starting_structure": "a measured one from the Crystallography Open Database"}, "ground_state": {"method": "r²SCAN+rVV10", "program": "dft", "energy_above_hull_meV_per_atom": 56, "magnetic_order": "none"}, "notes_on_the_results": {"notes": ["Every transition is moved up by 0.80 eV, which makes the least direct gap 4.04 eV, as in HSE06. The band gap in HSE06 is 3.95 eV, and without phonons nothing is absorbed between the two.", "The transition across r²SCAN+rVV10's least direct gap, at Γ, is weak: its Kane energy 2|p|²/m is 0.33 eV, as a mean over polarisations. That is summed over the 2 transitions within about 0.03 eV of the lowest. The first transition at that point whose mean Kane energy is 1 eV or more lies 1.37 eV higher.", "Some polarisation reaches 1 per μm at 4.04 eV, and at 4.34 eV all of them do, a spread of 0.31 eV. The first polarisation lies along b and the last at 29° from c, 90° apart.", "Up to 11 eV, the mean ε₂, smoothed by 0.1 eV, has peaks of 0.55 at 4.3 eV, 8.1 at 6.0 eV, 3.0 at 7.4 eV and 3.6 at 8.5 eV.", "The remaining notes are on the crystal's structure and ground state.", "Its volume ends 9% smaller and its cell's b ends 10% shorter than in the measured structure from which it began. The calculation leaves out thermal and zero-point expansion."]}, "run_times": {"this_property": ["HSE06 single point with band energies (34 atoms, 21 k-points, bands at 3 k-points): 12 s on 16 vCPUs (AMD EPYC).", "r²SCAN+rVV10 single point with independent-particle optics (34 atoms, 48 k-points, 24-point k-mesh for the optics, 143 bands, k·p interpolation between the k-points): 22 s on 16 vCPUs (AMD EPYC).", "r²SCAN+rVV10 single point with independent-particle optics (34 atoms, 48 k-points, 1 k-point for the optics, 49 empty bands): 14 s on 16 vCPUs (AMD EPYC).", "Together these used 13 vCPU-minutes."]}}